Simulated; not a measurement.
{"formula": "K3NpO4(OH)2·2H2O", "space_group": "P2_1/c", "property": "relaxed structure and formation energy", "method": {"name": "r²SCAN", "program": "dft", "known_error": "On compounds of Pa to Cm in our tests, with or without rVV10, it missed over 50 measured formation enthalpies by 0.07 to 0.08 eV per atom and 147 volumes by 2.2% on average."}, "notes": ["A learned potential took the relaxation's first steps, and DFT finished it. No distortion of lower symmetry was looked for, except any that an order of spins or orbitals brings, so the crystal may be unstable against one.", "The values with spin–orbit coupling rest on a further run, with no atom moved. All the others leave it out. With Pa to Cm we haven't tested the coupling's effect on the formation energy, which can differ much between functionals.", "The hull is built from a list of measured and predicted phases of these elements, in the same method. Most of those were relaxed by a learned potential and then loosely by DFT, which in a few left the potential's cell as it was.", "In our tests the cohesive energies of Th to Cm missed by up to 1 eV per atom.", "The formation energy leaves out zero-point energy, which matters with so much hydrogen.", "A label such as K1 counts that element's sites, in the structure's order.", "The formation energy is relative to bcc K, α-Np, O₂ molecules and H₂ molecules.", "The relaxed crystal is itself among the listed phases, one from the Materials Project.", "Neptunium has no stable isotope, so this crystal is radioactive.", "Where empty 5f levels set the gap, that in r²SCAN can be far narrower than a hybrid functional's, and we haven't tested it against measurement.", "With spin–orbit coupling a gap in r²SCAN is usually too narrow, so it needn't be nearer the real one than the gap without."], "structure": {"cell": {"a": 7.8, "b": 8.35, "c": 7.712, "beta": 119.4}, "sites": [["K", "2a", 0, 0, 0], ["K", "4e", 0.4133, 0.1943, 0.4595], ["Np", "2c", 0, 0, 0.5], ["O", "4e", 0.1347, 0.1954, 0.5793], ["O", "4e", 0.1714, 0.5657, 0.903], ["O", "4e", 0.224, 0.6048, 0.3206], ["O", "4e", 0.4467, 0.5025, 0.6879], ["H", "4e", 0.1916, 0.7155, 0.3328], ["H", "4e", 0.3634, 0.5406, 0.5479], ["H", "4e", 0.4306, 0.5378, 0.3032]], "relaxed_in": "r²SCAN", "before_relaxation": {"source": "a calculated one from the Materials Project", "space_group": "P2_1/c", "cell": {"a": 7.798, "b": 8.313, "c": 7.682, "beta": 119.41}, "sites": [["K", "2a", 0, 0, 0], ["K", "4e", 0.4141, 0.1936, 0.4592], ["Np", "2c", 0, 0, 0.5], ["O", "4e", 0.1362, 0.1963, 0.5787], ["O", "4e", 0.1712, 0.5688, 0.9024], ["O", "4e", 0.2224, 0.6051, 0.3198], ["O", "4e", 0.4484, 0.5011, 0.6869], ["H", "4e", 0.1915, 0.717, 0.334], ["H", "4e", 0.3633, 0.5393, 0.5464], ["H", "4e", 0.4282, 0.5393, 0.3039]]}}, "values": {"formation_energy_eV_per_atom": -1.768, "energy_above_hull_meV_per_atom": 0, "cohesive_energy_eV_per_atom": 4.19, "band_gap_eV": 1.81, "gap_is_direct": true, "least_direct_gap_eV": 1.81, "density_g_per_cm3": 3.71, "volume_Å3_per_atom": 12.16, "magnetic_order": "none", "formation_energy_with_spin_orbit_eV_per_atom": -1.785, "band_gap_with_spin_orbit_eV": 1.49, "least_direct_gap_with_spin_orbit_eV": 1.49, "dimensions_of_bonding": 3, "is_polar": false, "nearest_neighbours_Å": {"O–H": 0.98, "Np–O": 1.87, "K–O": 2.7}, "neighbours": {"K1": "8 O at 2.70 to 3.05 Å", "K2": "9 O at 2.75 to 3.18 Å [1 more O at 3.68 Å]", "Np": "6 O (2 at 1.87, 2 at 1.91 and 2 at 2.39 Å) [NpO₆ octahedron, uneven bonds]", "O1 and O2": "1 Np at 1.87 to 1.91 Å and 3 K at 2.70 to 3.07 Å", "O3": "1 H at 0.98 Å, 1 Np at 2.39 Å and 2 K at 2.85 and 3.00 Å", "O4": "2 H at 0.98 and 1.00 Å (106° apart) and 5 K at 2.77 to 3.18 Å", "H1 and H3": "1 O at 0.98 Å, facing 1 O at 1.77 to 1.93 Å (O–H···O 170 to 173°)", "H2": "1 O at 1.00 Å, facing 1 O at 1.63 Å (O–H···O 179°)"}, "shortest_distances_of_other_pairs_Å": {"K–K": 3.45, "K–Np": 3.76}, "lowest_mixture_of_other_formulas": [{"formula": "K2NpO4", "space_group": "I4/mmm", "share_of_atoms": 0.389, "formation_energy_eV_per_atom": -2.722, "structure_is_from": "the Materials Project"}, {"formula": "KOH·2H2O", "space_group": "Fdd2", "share_of_atoms": 0.375, "formation_energy_eV_per_atom": -1.222, "structure_is_from": "the Materials Project"}, {"formula": "KOH·4H2O", "space_group": "P2_1/c", "share_of_atoms": 0.208, "formation_energy_eV_per_atom": -1.154, "structure_is_from": "the Materials Project"}, {"formula": "O2", "space_group": "C2/m", "share_of_atoms": 0.028, "formation_energy_eV_per_atom": -0.028, "structure_is_from": "the Materials Project"}], "energy_above_that_mixture_meV_per_atom": -10}, "notes_on_the_results": {"notes": ["Another structure of this formula, one from the Materials Project in space group P2_1/c too but with its atoms arranged differently, lies 17 meV per atom above the crystal.", "No moments survive from a start with parallel spins.", "The band gap is direct, at the zone-boundary point k = (0.5, 0, 0). The conduction bands are as low at the zone-boundary point k = (0.5, 0.5, −0.5), to within 0.01 eV. Here k is in the reciprocal axes of the conventional cell."]}, "run_times": {"relaxation_and_ground_state": ["The learned potential PET-OMat, first guess at the structure, which DFT may not use (36 atoms): 10 s on 4 vCPUs (AMD EPYC).", "r²SCAN single point, 3 runs (36 atoms): from 18 s (90 k-points) to 94 s (3×3×3 k-mesh, spin-polarised) on 16 vCPUs (AMD EPYC), summing to 2.3 min.", "r²SCAN single point (36 atoms, 16 k-points): 15 s on 4 vCPUs (AMD EPYC).", "r²SCAN relaxation (36 atoms, 3×3×3 k-mesh, 9 steps): 64 s on 16 vCPUs (AMD EPYC).", "r²SCAN single point with band energies, 3 runs (36 atoms, 3×3×3 k-mesh): from 13 s (bands at 28 k-points) to 27 s (bands at 99 k-points) on 16 vCPUs (AMD EPYC), summing to 61 s.", "r²SCAN+SOC single point with band energies, 2 runs (36 atoms, 16 k-points): 91 s (bands at 13 k-points) and 14 min (with a search for the band edges over many further k-points) on 16 vCPUs (AMD EPYC).", "Together these used 5.4 vCPU-hours."]}}